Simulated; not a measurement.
{"formula": "CaGa2As2O7", "space_group": "R32", "property": "infrared spectrum", "method": {"name": "r²SCAN, from the harmonic vibrations at Γ and the Born charges", "program": "dft", "known_error": "In our tests of r²SCAN on 200 measured infrared and Raman lines of 41 crystals, half of the frequencies were within 1.6% and nine in ten within 7%, soft ones worst, but no intensity was compared with a measurement."}, "notes": ["By symmetry, the optical modes are 5A1, seen in Raman spectra alone; 6A2, seen in infrared spectra alone; and 11E, seen in both Raman and infrared spectra.", "Only a few kinds of bond are examined in naming a mode's motion, so it may also stretch others.", "The lines are at their harmonic, transverse frequencies. Stability away from Γ wasn't calculated. Intensities are areas, averaged over directions and for a mole of the formula as it's written. A relative one has the largest as 100, and is null where symmetry forbids the line. Brackets give the direction of the field that is absorbed. Only the main shares of the kinetic energy are given.", "The remaining notes are on the crystal's structure and ground state.", "The gap in r²SCAN is typically 20 to 30% too narrow, by our tests."], "values": {"infrared_active_lines": 17, "strongest_line_cm-1": 563, "its_intensity_km_per_mol": 1684, "total_intensity_km_per_mol": 6987, "highest_polar_longitudinal_frequency_cm-1": 979, "lines": [{"frequency_cm-1": 47, "symmetry": "E (⊥ c)", "relative_intensity": 1, "raman_active": true, "kinetic_energy": "O 43%, As 30%, Ga 27%"}, {"frequency_cm-1": 82, "symmetry": "E (⊥ c)", "relative_intensity": 7, "raman_active": true, "kinetic_energy": "O 77%, As 20%"}, {"frequency_cm-1": 151, "symmetry": "A1", "relative_intensity": null, "raman_active": true, "kinetic_energy": "As 74%, O 26%"}, {"frequency_cm-1": 154, "symmetry": "A2 (∥ c)", "relative_intensity": 2, "raman_active": false, "kinetic_energy": "Ga 52%, As 30%, O 18%"}, {"frequency_cm-1": 173, "symmetry": "E (⊥ c)", "relative_intensity": 21, "raman_active": true, "kinetic_energy": "Ca 75%"}, {"frequency_cm-1": 192, "symmetry": "E (⊥ c)", "relative_intensity": 5, "raman_active": true, "kinetic_energy": "O 67%, Ga 18%, As 16%"}, {"frequency_cm-1": 226, "symmetry": "A2 (∥ c)", "relative_intensity": 16, "raman_active": false, "kinetic_energy": "Ca 75%, O 22%"}, {"frequency_cm-1": 228, "symmetry": "E (⊥ c)", "relative_intensity": 2, "raman_active": true, "kinetic_energy": "O 44%, As 22%, Ga 18%"}, {"frequency_cm-1": 281, "symmetry": "E (⊥ c)", "relative_intensity": 5, "raman_active": true, "kinetic_energy": "O 41%, Ga 38%, As 22%"}, {"frequency_cm-1": 286, "symmetry": "A2 (∥ c)", "relative_intensity": 0, "raman_active": false, "kinetic_energy": "O 67%, As 18%, Ca 15%"}, {"frequency_cm-1": 292, "symmetry": "E (⊥ c)", "relative_intensity": 34, "raman_active": true, "kinetic_energy": "O 51%, Ga 32%, As 16%"}, {"frequency_cm-1": 301, "symmetry": "A1", "relative_intensity": null, "raman_active": true, "kinetic_energy": "O 81%"}, {"frequency_cm-1": 308, "symmetry": "A1", "relative_intensity": null, "raman_active": true, "kinetic_energy": "Ga 82%, O 18%"}, {"frequency_cm-1": 542, "symmetry": "E (⊥ c)", "relative_intensity": 20, "raman_active": true, "kinetic_energy": "O 78%"}, {"frequency_cm-1": 559, "symmetry": "A2 (∥ c)", "relative_intensity": 52, "raman_active": false, "kinetic_energy": "O 82%", "motion": "stretches Ga–O"}, {"frequency_cm-1": 563, "symmetry": "E (⊥ c)", "relative_intensity": 100, "raman_active": true, "kinetic_energy": "O 80%"}, {"frequency_cm-1": 617, "symmetry": "E (⊥ c)", "relative_intensity": 47, "raman_active": true, "kinetic_energy": "O 91%", "motion": "stretches As–O and Ga–O"}, {"frequency_cm-1": 620, "symmetry": "E (⊥ c)", "relative_intensity": 71, "raman_active": true, "kinetic_energy": "O 91%", "motion": "stretches As–O and Ga–O"}, {"frequency_cm-1": 629, "symmetry": "A1", "relative_intensity": null, "raman_active": true, "kinetic_energy": "O 84%", "motion": "stretches Ga–O"}, {"frequency_cm-1": 743, "symmetry": "A2 (∥ c)", "relative_intensity": 5, "raman_active": false, "kinetic_energy": "O 93%", "motion": "stretches As–O"}, {"frequency_cm-1": 755, "symmetry": "A1", "relative_intensity": null, "raman_active": true, "kinetic_energy": "O 91%", "motion": "stretches As–O"}, {"frequency_cm-1": 951, "symmetry": "A2 (∥ c)", "relative_intensity": 28, "raman_active": false, "kinetic_energy": "O 93%", "motion": "stretches Ga–O"}]}, "structure": {"cell": {"a": 5.174, "c": 23.58}, "sites": [["Ca", "3a", 0, 0, 0], ["Ga", "6c", 0, 0, 0.425], ["As", "6c", 0, 0, 0.2317], ["O", "3b", 0, 0, 0.5], ["O", "18f", 0.0264, 0.3103, 0.2704]], "relaxed_in": "r²SCAN", "starting_structure": "a calculated one from the Open Quantum Materials Database"}, "ground_state": {"method": "r²SCAN", "program": "dft", "energy_above_hull_meV_per_atom": 21, "magnetic_order": "none"}, "notes_on_the_results": {"notes": ["The Born charges, as means over directions and each element's atoms, are 2.61 for Ca, 2.80 for Ga, 2.43 for As and −1.87 for O. A line's dipole needn't follow from the mean Born charges, since their principal values run from 1.63 to 2.82 for As and from −2.96 to −0.97 for O."]}, "run_times": {"this_property": ["r²SCAN DFPT Γ-point phonons, permittivity and Born charges with their ground state (12 atoms, 49 k-points, further k-points of its own for the field's response): 18 s on 16 vCPUs (AMD EPYC)."]}}